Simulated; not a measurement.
{"material": "Ni2AuSn4", "space_group": "R-3m (166)", "method": "Plane-wave PAW DFT in our DFT code, on a perfect, fully ordered crystal, which may really be disordered, or stable only at another pressure or temperature. The main method, r²SCAN, relaxed it at 0 K within its space group, and searched its primitive cell for a lower electronic or magnetic state. Its Fermi surface is in r²SCAN, PBEsol, LAK (the meta-GGA of Lebeda, Aschebrock and Kümmel), HSE06 and r²SCAN with spin–orbit coupling, all from that structure and any moments, with no further search. Spin–orbit coupling is left out unless it's named. The interpolated bands were cut into sheets at a row of energies, for a thermal mean at 295 K, and Chambers's formula was summed over the electrons' semiclassical orbits on them, without magnetic breakdown. Except in any section on phonons, the scattering isn't calculated. Every state is assumed to have either the same mean free path λ or the same relaxation time, whose size then cancels from the weak-field Hall coefficient. In PBEsol and r²SCAN with spin–orbit coupling the sheets are the program's coarser ones, since the run with the usual ones failed. The Hall tensors for assumed scattering in PBEsol and r²SCAN with spin–orbit coupling, at 295 K, and any bands' parts of them, come instead from further runs, in which our own code summed the weak-field limit of Chambers's formula over the sheets' triangles, with no orbits. Those sheets were cut at the usual accuracy, though in PBEsol and r²SCAN with spin–orbit coupling without the program's optional refinement.", "definitions": "The Hall tensor R is that of E = (R B) × J, and is negative for electrons. Its mean is a third of its trace. The Hall density is 1/|eR|, from that mean, and counts the carriers only for a single round pocket. ρλ is the resistivity times an equal path, and its mean is that of the mean conductivity. The Hall mobility is the size of the mean R over the mean resistivity, so in an anisotropic metal it mixes directions. It's left out where the anisotropy is extreme, or puts it above the mobility for every choice of axes. The ballistic conductance is per area of the named plane. x lies along a, y in the plane of a and b, and z at right angles to both.", "tests": "Our tests, as shares of a Hall tensor's largest component (or of 0.5e-10 m³/C, if that is more), for assumed scattering: in the main method, finer meshes and sheets moved about 4,000 metals' tensors at 0 K by a median 0.3%, about one in 100 by over 10%, and the worst by 56%. Our own sum over the triangles stands in for the orbits where the usual sheets failed, where ρλ differs over tenfold between directions, or where the tensors at 0 and 295 K lie very far apart. In PBEsol, VASP with BoltzTraP2 repeated 131 cells of up to 8 atoms within a median 2.5% for equal paths and 5% for equal times, though a tenth were over about 20% off, and the worst 73%. The finer settings moved the mean transverse magnetoresistance at 100 T nm by a median 0.3% of itself and up to 20%, where it's over 0.001%. HSE06's k-mesh is twice as coarse as the others', and neither it nor the phonons' meshes were tested.", "lab_check": "Our Hall coefficients missed their lab check, which was fixed beforehand for equal paths. In 15 nonmagnetic compounds at room temperature, two of them silicides and none an aluminide, the main method's differed from the measured ones by a median 59%, with one sign wrong, and 5 of 14 elements' signs were wrong too. For equal times the compounds' differed by 57%, with no sign wrong. With the phonons' own scattering they differed by 39%, with no sign wrong, in the 14 that gave a value. Most of the measurements are of films or were read off figures, and three doubtful ones were left out. Other studies of three of our worst misses, which we looked for only afterwards, differ from those used by up to tenfold and lie nearer to ours, so these figures may overstate our errors up to twofold.", "doubts": ["Some of these results are doubtful; see the notes after them."], "with_the_phonons'_scattering": {"method": "The linearised Boltzmann equation was solved at 295 K, at each functional's own 0 K lattice and without spin–orbit coupling, with harmonic phonons and their couplings from density-functional perturbation theory. It leaves out thermal expansion, anharmonicity, defects and all other scattering. The mean free path is ρλ over the resistivity, averaged over three axes.", "doubts": ["Some of these results are doubtful; see the notes after them."], "by_method": {"r²SCAN": {"Hall_coefficient_1e-10_m3_C": {"field along a": 0.26, "field along c": 0.663, "mean": 0.394}, "resistivity_uohm_cm": {"along a": 7.83, "along c": 19.2, "mean": 9.76}, "mean_free_path_nm": 13.1, "Hall_mobility_cm2_V_s": 4.0, "cell_lengths_A": [4.238, 4.238, 26.601]}}, "the_resistivity's_lab_check": "This method missed its lab check. At room temperature the main method differed from the measured phonon-limited resistivities of 10 compounds by a factor of 1.6 on average (7 too low). Studies of one compound can differ by 70%. It differed from 16 less certain values, most of which include defects' resistance, by a factor of 1.9 on average (15 too low).", "notes_on_the_results": {"doubts": ["In r²SCAN the program puts the Hall tensor's numerical error at over 5%."]}}, "Hall_coefficient_at_295_K_for_assumed_scattering_1e-10_m3_C": {"r²SCAN": {"equal_mean_free_paths": {"field along a": -0.536, "field along c": 0.687, "mean": -0.128}, "equal_relaxation_times": {"field along a": 1.41, "field along c": 1.1, "mean": 1.3}}, "PBEsol": {"equal_mean_free_paths": {"field along a": -0.114, "field along c": 0.267, "mean": 0.013}, "equal_relaxation_times": {"field along a": 1.16, "field along c": 0.342, "mean": 0.889}}, "LAK": {"equal_mean_free_paths": {"field along a": -0.29, "field along c": 1.41, "mean": 0.277}, "equal_relaxation_times": {"field along a": 1.84, "field along c": 1.73, "mean": 1.8}}, "HSE06": {"equal_mean_free_paths": {"field along a": -0.37, "field along c": 0.627, "mean": -0.037}, "equal_relaxation_times": {"field along a": 0.93, "field along c": 1.01, "mean": 0.958}}, "r²SCAN with spin–orbit coupling": {"equal_mean_free_paths": {"field along a": -0.511, "field along c": 0.735, "mean": -0.096}, "equal_relaxation_times": {"field along a": 1.37, "field along c": 0.948, "mean": 1.23}}}, "its_mean_for_equal_paths": {"sign": "The methods disagree on its sign.", "range_across_methods_1e-10_m3_C": 0.405, "as_percent_of_their_mean_size": 370.0, "equal_times_give_the_opposite_sign_in": ["r²SCAN", "r²SCAN with spin–orbit coupling"]}, "from_that_mean": {"LAK": {"sign": "as of holes", "Hall_density_1e22_per_cm3": 22.5, "Hall_density_per_atom": 4.43, "Hall_mobility_for_each_nm_of_path_cm2_V_s": 0.196}}, "by_band_in_r²SCAN_for_equal_paths": {"about": "The bands near the Fermi level, upwards in energy, but for those with next to no part. Two that a screw axis sticks together on a face of the zone count as one.", "bands": [{"percent_of_the_conductivity": 4.6, "part_of_the_mean_Hall_coefficient_1e-10_m3_C": 0.268}, {"percent_of_the_conductivity": 8.4, "part_of_the_mean_Hall_coefficient_1e-10_m3_C": 0.403}, {"percent_of_the_conductivity": 11.2, "part_of_the_mean_Hall_coefficient_1e-10_m3_C": 0.303}, {"percent_of_the_conductivity": 19.0, "part_of_the_mean_Hall_coefficient_1e-10_m3_C": 0.639}, {"percent_of_the_conductivity": 25.5, "part_of_the_mean_Hall_coefficient_1e-10_m3_C": 0.898}, {"percent_of_the_conductivity": 31.2, "part_of_the_mean_Hall_coefficient_1e-10_m3_C": -2.64}]}, "magnetoresistance": {"about": "The rise of the resistivity in a field, in % and to no finer than 0.001, for equal paths. It depends only on the field times the path. A mean is over fields and currents along x, y and z. These values have no lab check.", "transverse_mean": {"r²SCAN": {"100 T nm": 1.6, "1000 T nm": 48.0}, "PBEsol": {"100 T nm": 1.9, "1000 T nm": 50.0}, "LAK": {"100 T nm": 1.3, "1000 T nm": 45.0}, "HSE06": {"100 T nm": 1.8, "1000 T nm": 48.0}, "r²SCAN with spin–orbit coupling": {"100 T nm": 1.4, "1000 T nm": 46.0}}, "longitudinal_mean": {"r²SCAN": {"100 T nm": 1.0, "1000 T nm": 27.0}, "PBEsol": {"100 T nm": 1.2, "1000 T nm": 27.0}, "LAK": {"100 T nm": 0.8, "1000 T nm": 25.0}, "HSE06": {"100 T nm": 1.1, "1000 T nm": 27.0}, "r²SCAN with spin–orbit coupling": {"100 T nm": 0.85, "1000 T nm": 26.0}}, "in_r²SCAN_at_100_T_nm": {"field along x": {"current along x": 0.57, "current along y": 0.83, "current along z": 2.4}, "field along y": {"current along x": 0.82, "current along y": 0.57, "current along z": 2.4}, "field along z": {"current along x": 1.6, "current along y": 1.6, "current along z": 1.9}}}, "Fermi_surface": {"r²SCAN": {"rho_lambda_1e-16_ohm_m2": {"along a": 10.5, "along c": 24.1, "mean": 13.0}, "mean_speed_1e5_m_s": 8.92, "ballistic_conductance_1e15_S_m2": {"(0001)": 0.424, "(10-10)": 0.673, "(11-20)": 0.65, "(10-11)": 0.671}}, "PBEsol": {"rho_lambda_1e-16_ohm_m2": {"along a": 10.3, "along c": 21.8, "mean": 12.5}, "mean_speed_1e5_m_s": 8.15, "ballistic_conductance_1e15_S_m2": {"(0001)": 0.457, "(10-10)": 0.692, "(11-20)": 0.671, "(10-11)": 0.691}}, "LAK": {"rho_lambda_1e-16_ohm_m2": {"along a": 11.3, "along c": 29.5, "mean": 14.2}, "mean_speed_1e5_m_s": 9.52, "ballistic_conductance_1e15_S_m2": {"(0001)": 0.369, "(10-10)": 0.623, "(11-20)": 0.602, "(10-11)": 0.621}}, "HSE06": {"rho_lambda_1e-16_ohm_m2": {"along a": 10.3, "along c": 23.3, "mean": 12.6}, "mean_speed_1e5_m_s": 10.8, "ballistic_conductance_1e15_S_m2": {"(0001)": 0.435, "(10-10)": 0.688, "(11-20)": 0.664, "(10-11)": 0.686}}, "r²SCAN with spin–orbit coupling": {"rho_lambda_1e-16_ohm_m2": {"along a": 10.7, "along c": 25.1, "mean": 13.2}, "mean_speed_1e5_m_s": 8.73, "ballistic_conductance_1e15_S_m2": {"(0001)": 0.413, "(10-10)": 0.662, "(11-20)": 0.64, "(10-11)": 0.659}}}, "at_0_K": {"Hall_coefficient_1e-10_m3_C": {"r²SCAN": {"equal_mean_free_paths": {"field along a": -0.602, "field along c": 0.693, "mean": -0.17}, "equal_relaxation_times": {"field along a": 1.42, "field along c": 1.18, "mean": 1.34}}}, "largest_change_of_a_component_with_finer_meshes_and_sheets_in_r²SCAN": {"equal_mean_free_paths": {"1e-10_m3_C": 0.002, "percent_of_the_largest_component": 0.3}, "equal_relaxation_times": {"1e-10_m3_C": 0.002, "percent_of_the_largest_component": 0.1}}}, "copper_calculated_likewise": {"Hall_coefficient_at_295_K_1e-10_m3_C": {"with_the_phonons'_scattering": {"r²SCAN": -0.399, "PBEsol": -0.389, "RPBE": -0.477}, "equal_mean_free_paths": {"r²SCAN": -0.357, "PBEsol": -0.358, "LAK": -0.35, "HSE06": -0.375}, "equal_relaxation_times": {"r²SCAN": -0.452, "PBEsol": -0.453, "LAK": -0.444, "HSE06": -0.472}}, "transverse_magnetoresistance_at_100_T_nm_percent": {"r²SCAN": 0.027, "PBEsol": 0.027, "LAK": 0.027, "HSE06": 0.028}}, "structure_in_r²SCAN": {"conventional_cell": {"lengths_A": [4.2382, 4.2382, 26.6009], "angles_deg": [90.0, 90.0, 120.0]}, "primitive_vectors_A": [[2.1191, 1.2235, 8.867], [-2.1191, 1.2235, 8.867], [0.0, -2.4469, 8.867]], "fractional_sites": [["Ni", 0.0996, 0.0996, 0.0996], ["Ni", 0.9004, 0.9004, 0.9004], ["Au", 0.0, 0.0, 0.0], ["Sn", 0.2004, 0.2004, 0.2004], ["Sn", 0.7996, 0.7996, 0.7996], ["Sn", 0.3895, 0.3895, 0.3895], ["Sn", 0.6105, 0.6105, 0.6105]]}, "notes_on_the_results": {"doubts": ["The mean Hall coefficient's sign depends on the scattering: r²SCAN's for equal paths is the opposite of that for equal times and the phonons' own scattering in r²SCAN, and so may be wrong.", "In r²SCAN its bands' parts of the mean Hall coefficient for equal paths nearly cancel, so unequal scattering could change even its sign.", "In r²SCAN its ρλ differs 2.3-fold between directions, so a polycrystal's Hall coefficient can lie far from this mean."]}, "run_times": ["r²SCAN relaxation of the crystal, with a search for lower electronic states, in our DFT code (7 atoms): 258 s on 32 vCPUs (Intel Xeon).", "r²SCAN Fermi sheets at 295 K, with their orbits in a magnetic field, in our DFT code (7 atoms): 535 s on 16 vCPUs (Intel Xeon).", "r²SCAN Fermi sheets at 0 K, with their orbits in a magnetic field, in our DFT code, 2 runs (7 atoms): 28 to 76 s each on 16 vCPUs (AMD EPYC).", "PBEsol Fermi sheets at 295 K, with their orbits in a magnetic field, in our DFT code, in which at least one calculation stopped for want of memory: 56 s on 16 vCPUs (AMD EPYC 9R45).", "PBEsol Fermi sheets at 295 K, with their orbits in a magnetic field, in our DFT code (7 atoms): 51 s on 16 vCPUs (Intel Xeon).", "LAK Fermi sheets at 295 K, with their orbits in a magnetic field, in our DFT code (7 atoms): 87 s on 16 vCPUs (AMD EPYC 9R45).", "HSE06 Fermi sheets at 295 K, with their orbits in a magnetic field, in our DFT code (7 atoms): 253 s on 16 vCPUs (AMD EPYC).", "r²SCAN with spin–orbit coupling Fermi sheets at 295 K, with their orbits in a magnetic field, in our DFT code, in which at least one calculation stopped for want of memory: 111 s on 16 vCPUs (AMD EPYC).", "r²SCAN with spin–orbit coupling Fermi sheets at 295 K, with their orbits in a magnetic field, in our DFT code (7 atoms): 61 s on 16 vCPUs (AMD EPYC).", "r²SCAN phonons and their Hall coefficient, in our DFT code (7 atoms): 3,547 s on 32 vCPUs (AMD EPYC).", "PBEsol Fermi sheets at 295 K, for the sum over their triangles, in our DFT code (7 atoms): 36 s on 16 vCPUs (AMD EPYC).", "r²SCAN with spin–orbit coupling Fermi sheets at 295 K, for the sum over their triangles, in our DFT code (7 atoms): 301 s on 16 vCPUs (AMD EPYC)."]}